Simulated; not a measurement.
{"formula": "Tc2O5F4", "space_group": "P2_1/c", "property": "electric field gradients and quadrupole couplings", "method": {"name": "r²SCAN+rVV10", "program": "dft", "known_error": "In our tests on 74 crystals, 83 quadrupole couplings of various elements lay typically 10% from the measured ones, and within 25% four times in five, though small ones can be far off."}, "notes": ["The gradients are for atoms at rest. Vzz is the tensor's principal value of largest size. A coupling is the size of eQVzz/h, for the isotope's tabulated quadrupole moment Q (Stone, IAEA, INDC(NDS)-0833, 2021). A site's number counts its element's sites in the structure's order.", "The remaining notes are on the crystal's structure and ground state.", "The gap in r²SCAN+rVV10 is typically 20 to 30% too narrow, by our tests."], "caution": "Some of these results are doubtful; see the notes after them.", "structure": {"cell": {"a": 7.974, "b": 14.567, "c": 5.241, "beta": 90.87}, "sites": [["Tc", "4e", 0.1236, 0.1242, 0.1772], ["Tc", "4e", 0.375, 0.643, 0.9845], ["O", "4e", 0.0512, 0.5942, 0.4844], ["O", "4e", 0.1466, 0.0548, 0.4301], ["O", "4e", 0.2892, 0.1072, 0.9905], ["O", "4e", 0.3874, 0.5939, 0.7019], ["O", "4e", 0.3981, 0.5557, 0.1833], ["F", "4e", 0.1113, 0.2454, 0.2759], ["F", "4e", 0.1452, 0.6559, 0.9926], ["F", "4e", 0.3472, 0.7299, 0.3015], ["F", "4e", 0.409, 0.1884, 0.487]], "relaxed_in": "r²SCAN+rVV10", "starting_structure": "a measured one from the Crystallography Open Database"}, "values": {"sites": {"Tc1": {"Vzz_1e21_V_per_m2": -2.31, "asymmetry": 0.84, "isotope": "99Tc", "quadrupole_coupling_size_MHz": 7.2, "highest_NQR_line_MHz": 1.13}, "Tc2": {"Vzz_1e21_V_per_m2": 4.57, "asymmetry": 0.62, "isotope": "99Tc", "quadrupole_coupling_size_MHz": 14.2, "highest_NQR_line_MHz": 2.3}, "O1": {"Vzz_1e21_V_per_m2": -4.72, "asymmetry": 0.8, "Vzz_axis": "at 90° to its shortest bond (to Tc)", "isotope": "17O", "quadrupole_coupling_size_MHz": 2.92, "highest_NQR_line_MHz": 0.799}, "O2": {"Vzz_1e21_V_per_m2": -5.03, "asymmetry": 0.67, "Vzz_axis": "at 90° to its shortest bond (to Tc)", "isotope": "17O", "quadrupole_coupling_size_MHz": 3.12, "highest_NQR_line_MHz": 0.871}, "O3": {"Vzz_1e21_V_per_m2": -4.73, "asymmetry": 0.71, "Vzz_axis": "at 89° to its shortest bond (to Tc)", "isotope": "17O", "quadrupole_coupling_size_MHz": 2.93, "highest_NQR_line_MHz": 0.811}, "O4": {"Vzz_1e21_V_per_m2": 7.19, "asymmetry": 0.21, "Vzz_axis": "at 90° to its shortest bond (to Tc)", "isotope": "17O", "quadrupole_coupling_size_MHz": 4.45, "highest_NQR_line_MHz": 1.32}, "O5": {"Vzz_1e21_V_per_m2": 7.45, "asymmetry": 0.2, "Vzz_axis": "at 88° to its shortest bond (to Tc)", "isotope": "17O", "quadrupole_coupling_size_MHz": 4.61, "highest_NQR_line_MHz": 1.37}, "F1": {"Vzz_1e21_V_per_m2": 12.6, "asymmetry": 0.01}, "F2": {"Vzz_1e21_V_per_m2": 13.3, "asymmetry": 0.08}, "F3": {"Vzz_1e21_V_per_m2": 12.7, "asymmetry": 0.15}, "F4": {"Vzz_1e21_V_per_m2": 13.1, "asymmetry": 0.06}}}, "ground_state": {"method": "r²SCAN+rVV10", "program": "dft", "energy_above_hull_meV_per_atom": 6, "magnetic_order": "none"}, "notes_on_the_results": {"notes": ["By Löwdin's projections, O2's p orbital along the axis of Vzz holds 1.61 electrons, and the two across it 1.47 each on average; O4's p orbital along the axis of Vzz holds 1.35 electrons, and the two across it 1.51 each on average; O5's p orbital along the axis of Vzz holds 1.36 electrons, and the two across it 1.52 each on average. These counts move charge from anions to cations, so they compare only between sites with like neighbours, and to about 0.03 electron. In our tests an imbalance of under 0.2 electron followed the gradient poorly.", "Where the asymmetry is near 1, Vzz's sign and axis say little."]}, "run_times": {"this_property": ["r²SCAN+rVV10 single point with electric field gradients (44 atoms, 72 k-points): 48 s on 16 vCPUs (AMD EPYC).", "r²SCAN+rVV10 single point (44 atoms, 72 k-points): 64 s on 16 vCPUs (AMD EPYC).", "Together these used 30 vCPU-minutes."]}}